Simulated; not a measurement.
{"formula": "Pd14ZnAl", "space_group": "P4/mmm", "property": "optical response and colour of a metal", "method": {"name": "r²SCAN", "program": "dft", "known_error": "In our tests on 21 metals, its reflectance near 633 nm missed the measured one by 4 percentage points in the median, but by 19 to 28 in copper, TiN and AuAl₂, and in an earlier test by 38 in VN."}, "notes": ["The spectrum is that of independent particles, without local fields or spin–orbit coupling. The free electrons' damping isn't calculated, but taken as 0.1 eV. The transitions between bands are smeared by 0.1 eV, and their lifetimes, which would smooth peaks and dips, are left out.", "A reflectance is a flat surface's at normal incidence, and the colour is that of its mirror reflection in daylight. They and ε are means over polarisations. The film is free-standing and has that mean ε, and the sunlight is AM1.5G. The sphere is far smaller than the wavelength, and a value for a range is a mean over photon energy.", "The lowest plasmon is taken as the first energy at which ε₁ rises through zero with an ε₂ under 2, or under 5 if that zero is sharp."], "structure": {"cell": {"a": 5.524, "c": 7.709}, "sites": [["Pd", "1a", 0, 0, 0], ["Pd", "1c", 0.5, 0.5, 0], ["Pd", "2e", 0, 0.5, 0.5], ["Pd", "2f", 0, 0.5, 0], ["Pd", "8r", 0.2511, 0.2511, 0.2575], ["Zn", "1b", 0, 0, 0.5], ["Al", "1d", 0.5, 0.5, 0.5]], "relaxed_in": "r²SCAN", "starting_structure": "a calculated one from the Alexandria database"}, "values": {"unscreened_plasma_energy_of_free_electrons_eV": 4.96, "least_unscreened_plasma_energy_over_polarisations_eV": 4.43, "polarisation_of_plasmon_and_onset": "across c", "lowest_plasmon_eV": null, "interband_onset_eV": null, "reflectance_percent": {"450 nm": 61, "550 nm": 67, "633 nm": 69, "650 nm": 70}, "permittivity_at_633_nm": {"ε1": -14, "ε2": 20}, "interband_ε2": {"0.5 eV": 95, "0.75 eV": 68, "1 eV": 52, "1.25 eV": 36, "1.5 eV": 27, "2 eV": 19, "3 eV": 10, "5 eV": 5.2}, "plasmonic_quality_−ε1/ε2_at_633_nm": 0.7, "colour_CIELAB": {"L*": 85, "a*": 0, "b*": 5, "C*": 5}, "sunlight_absorbed_by_an_opaque_piece_percent": 29, "daylight_through_a_10_nm_film_percent": 24, "width_of_hyperbolic_range_eV": 0.0, "absorption_of_a_small_sphere_in_water_um2_per_um3": {"400 to 700 nm": 17, "700 to 1350 nm": 3.3}, "mean_interband_ε2_from_800_to_2500_nm": 52}, "ground_state": {"method": "r²SCAN", "program": "dft", "energy_above_hull_meV_per_atom": 10, "magnetic_order": "none"}, "notes_on_the_results": {"notes": ["The free electrons' plasma energy is 4.96 eV (5.2 across c and 4.4 along c). The plasmon is given for light polarised across c, where the crystal conducts best. That polarisation's ε₁ first rises through zero at 7.33 eV, but with an ε₂ of 2.3 that is too damped to count as a plasmon. With such a loss a zero counts only if its width is under a fifth of its energy, and this one's width is 3.40 eV. That polarisation has no plasmon up to 24 eV.", "For light polarised across c, the ε₂ of the transitions between bands is already over 1 at 0.3 eV, the lowest energy that is looked at, so no onset is given.", "The absorption of a small sphere of it in water has no strong, clear peak between 0.5 and 5 eV, but rises to 94 μm² per μm³ by 5 eV. The sphere's plasmon needs ε₁ near −3.5 and a small ε₂."]}, "run_times": {"this_property": ["r²SCAN single point with independent-particle optics (16 atoms, 256 k-points, 279 bands, k·p interpolation between the k-points): 4.2 min on 4 vCPUs (AMD EPYC)."]}}